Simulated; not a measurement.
{"step": "Ru(C2H5)Cp(CO)2* → Ru(CH3CH)Cp(CO)2* + H*", "covered_by": "(Cp)*, 3 in the cell, or 1.9 a nm²", "abbreviations": {"Cp": "cyclopentadienyl, C5H5"}, "face": "Ru(0001)", "about": "Part of a network of reactions for the thermal atomic layer deposition of Ru on itself. The slab was cut from the crystal at rev-vdW-DF2's lattice (a = 2.711, c = 4.276 Å), and is 6.4 Å thick, with its lowest 50% of atoms held. In rev-vdW-DF2's tests of this slab with Cl, CO and an adatom, a finer k-mesh than the energies' moved an energy of adsorption by up to 0.01 eV (0.5%), a wider cell (where the site was the same) by 0.01 eV (0.6%), and more held layers by 0.07 eV (3.3%), where the percentages are of those energies' mean size.", "method": "Plane-wave PAW DFT in our DFT code. rev-vdW-DF2 made the structures and vibrations, from starts that learned potentials proposed, and r²SCAN+rVV10, optB88-vdW and RPBE are single points on those structures. optB88-vdW is close kin to rev-vdW-DF2, so their agreement shows little. RPBE has no dispersion, so it binds large fragments too weakly, to the slab and to each other. A star marks what is adsorbed. Energies are electronic, with no zero-point energy unless they say so. PET-MAD ran with D3 dispersion. The slab is Ru100, with its lowest 50 atoms held, in a cell of 1.59 nm² by 25 Å, with a dipole correction. Its k-mesh is 2×2 shifted for structures and 3×3 shifted for energies, which are extrapolated from a Gaussian smearing of 0.2 eV. Each energy had a search for lower electronic states. rev-vdW-DF2's also tested for a magnet, and the other methods have spin only where it found one. In a bond or a structure the slab's atoms are marked (s) and the layer's (l), and z is from the slab's highest atom under the layer alone. Atoms count as bonded within 1.22 times the sum of their covalent radii plus 0.1 Å, and hollows of different stacking aren't told apart. Wavenumbers are with the slab held still, so by the reduced mass the stretch of a bond to one of its atoms is too low, by up to about half where that atom is much the lighter. The layer is held still too, so the stretch of a heavy atom's bond to one of its light atoms can be several times too low. The layer's copies are spectators, and whatever the equation names is added to them. Every structure has that same count, which stay whole on the slab but are arranged anew, and its energy is taken against the layer alone, as its own search arranged it, which needn't be the lowest way. What is added can squeeze the spectators into the rest of a small cell, which can cost more than on a wide face at this coverage. Only a metal atom that is added, bare or in a complex, may bond to spectators, and not if one of its ligands is their like. Any other bond to one counts as another species, and so as another step. Whether such a layer would form, or last at a process's temperature, isn't tested here. Each reactant and product is at its lowest found, in a cell of its own with the whole layer. But Ru(C2H5)Cp(CO)2* was sought by landing the free molecule, so a lower form may lie behind a barrier. A path may pass through such a form, and the values still count from the given one.", "the_layer_alone_in_rev-vdW-DF2": {"copies_by_their_bonds": {"C to 1 Ru (×5)": 3}}, "search": "The learned potential PET-MAD began 18 scans and 40 guesses with the bonds half made, tried tops in 64 further arrangements of the spectators, and refined the lowest. DFT tried 3 of its lowest paths, and a lower one may exist. Moves between sites, of the spectators too, are taken to be faster than the step.", "known_errors": ["Against 15 barriers of small molecules on Ru, Rh, Ir and NiAl, derived from measurements (three are those of functionals that match molecular beams, one of them RPBE), the mean absolute error was 0.41 eV (46% of the mean size) in rev-vdW-DF2, 0.50 (55%) in r²SCAN+rVV10, 0.35 (39%) in optB88-vdW and 0.16 (18%) in RPBE. On average rev-vdW-DF2 put the 7 from the gas 0.56 eV (77%) too low, the 5 splittings on the surface 0.29 eV (31%) too low and the 3 recombinations 0.28 eV (22%) too high. In rev-vdW-DF2, 29 differences between them of over 0.2 eV (0.87 on average) were 58% off, and 86% had the right sign. So rev-vdW-DF2 missed our pass mark (0.2 eV and 25%, with differences under 50% off and 85% right in sign). RPBE met it. Trends between faces are barely tested. No measured case had a halogen, a precursor or a large ligand, or was on Mo or a silicide.", "In all 26 whole reactions that were checked against tabulated enthalpies (of metal halides, carbonyls and RuO₄), all four methods put the way from the gaseous precursor to the film too far uphill, by a mean 1.6 to 1.9 eV a molecule (47% to 57% of the mean size). Their spread doesn't show this error, and how it's shared among the steps is unknown.", "That check is of clean faces. Among spectators only two values were checked, water's binding among O on Ru and CO's barrier to burning among O on Rh (with 0.44 of a layer, against the measured 0.5), and the mean absolute error was 0.18 eV (20% of the mean size) in rev-vdW-DF2, 0.33 (37%) in r²SCAN+rVV10, 0.18 (21%) in optB88-vdW and 0.27 (30%) in RPBE. These are too few for a pass.", "A lower arrangement may exist. A fragment that is no step's reactant has seldom had such a start.", "Of 161 random states and tops on covered faces, a search twice as long from another seed found one lower by over 0.1 eV for 29 (18%), by 1.12 eV at most, and only a higher one for 25. It found one for 1 of the 2 that had none.", "In 14 random cases with no spin in the narrower cells, VASP's r²SCAN+rVV10 gave the saddles' heights over their two ends within 0.008 eV of this program's on average (1.0% of their mean size), and 0.04 eV at worst."], "outcome": "The top is a saddle that was converged on DFT's forces, with a negative curvature along its mode. DFT relaxations from its two sides gave the structures before and after it. Those could stop at 0.05 eV/Å, so either may be a shelf and no true minimum.", "top_above_the_reactants_eV": {"covered": {"rev-vdW-DF2": 0.54, "r²SCAN+rVV10": 0.54, "optB88-vdW": 0.58, "RPBE": 0.7, "range": "0.16 eV, 27% of their mean size (0.04 eV without RPBE)"}, "clean": {"rev-vdW-DF2": 0.29, "r²SCAN+rVV10": 0.25, "optB88-vdW": 0.35, "RPBE": 0.46}}, "top_above_the_free_molecule_eV": {"covered": {"rev-vdW-DF2": -2.27, "r²SCAN+rVV10": -2.77, "optB88-vdW": -2.12, "RPBE": 0.88, "range": "3.65 eV, 182% of their mean size (0.65 eV without RPBE)", "signs": "differ, but only by RPBE's"}, "clean": {"rev-vdW-DF2": -2.53, "r²SCAN+rVV10": -3.06, "optB88-vdW": -2.29, "RPBE": 0.12}}, "rise_of_the_top_from_the_clean_face_eV": {"rev-vdW-DF2": 0.26, "r²SCAN+rVV10": 0.29, "optB88-vdW": 0.17, "RPBE": 0.76, "range": "0.59 eV, 159% of their mean size (0.12 eV without RPBE)", "signs": "agree"}, "entrance": "PET-MAD pressed the molecule through the layer onto the slab and lifted it off in several ways, and DFT relaxed only the highest point of the lowest one or two, with the height of its centre held and springs that keep its bonds from stretching far, which can raise it. A point whose layer then moved by over 0.8 Å is passed over, so the easiest way in may be lower. It lay 4.1 Å from the slab, and at -0.32 eV against the free molecule in rev-vdW-DF2. So no clear barrier over the gas was seen, but the potential may hide one further in.", "rates": {"about": "By transition-state theory, at kT/h over the highest in free energy of the top and the two sides, with no tunnelling, diffusion or count of equivalent paths. Where two fragments meet, a constant is per site, and is to be multiplied by both coverages. The adsorbate's atoms vibrate harmonically on a rigid slab, with imaginary modes and those under 50 cm⁻¹ raised to that, which understates the entropy of what is loosely bound. They leave out the layer's own vibrations and the entropy of its arrangements. The products apart have no energy here, so no rise to them is counted.", "°C": [200, 300, 400], "forward": {"rev-vdW-DF2_zero_point_change_to_the_top_eV": -0.18, "rev-vdW-DF2_prefactor_over_the_top_at_300_°C_per_s": "9.9e+12", "log10_rate_constant_per_s": {"rev-vdW-DF2": [9.1, 9.8, 10.4], "r²SCAN+rVV10": [9.1, 9.8, 10.4], "optB88-vdW": [8.7, 9.5, 10.1], "RPBE": [7.3, 8.4, 9.1], "range": [1.8, 1.4, 1.3], "range_without_RPBE": [0.4, 0.3, 0.3]}}, "from_the_gas": {"about": "Of an ideal gas that is trapped at every collision, and then either leaves or takes this step, on 15 sites a nm². It assumes a free way to where the path begins, which may be a ready hole in the layer, so the real chance may be orders of magnitude lower.", "collisions_per_site_and_s_at_10_Pa": [5100.0, 4600.0, 4300.0], "log10_chance_per_collision_if_the_way_in_is_free": {"rev-vdW-DF2": [0.0, 0.0, 0.0], "r²SCAN+rVV10": [0.0, 0.0, 0.0], "optB88-vdW": [0.0, 0.0, 0.0], "RPBE": [-14.4, -13.0, -11.9], "range": [14.4, 13.0, 11.9], "range_without_RPBE": [0.0, 0.0, 0.0]}}}, "in_rev-vdW-DF2": {"apart": {"Ru(C2H5)Cp(CO)2*": "Ru to 3 Ru; C to 3 Ru (×2); O to 1 Ru (×2)", "H*": "H to 3 Ru"}, "along_the_path": {"before": {"eV_against_the_top_on_the_structures_mesh": -0.34, "parting_C2–H3_Å": 1.1, "bonded": "Ru to 3 Ru; C to 3 Ru; O to 1 Ru; C to 1 Ru"}, "top": {"eV_against_the_top_on_the_structures_mesh": 0.0, "parting_C2–H3_Å": 1.51, "bonded": "Ru to 3 Ru; C to 1 Ru (×2); H to 1 Ru; C to 3 Ru; O to 1 Ru"}, "after": {"eV_against_the_top_on_the_structures_mesh": -0.37, "parting_C2–H3_Å": 2.32, "bonded": "Ru to 3 Ru; C to 1 Ru (×2); H to 3 Ru; C to 3 Ru; O to 1 Ru"}}, "at_the_top": {"bonds_to_the_slab_Å": {"Ru1–Ru(s)": [2.73, 2.78, 2.83], "C2–Ru(s)": [2.22], "H3–Ru(s)": [1.72], "C19–Ru(s)": [2.07, 2.11, 2.14], "O20–Ru(s)": [2.18], "C21–Ru(s)": [1.92]}, "own_bonds_Å": {"Ru1–C2": 2.15, "C2–C5": 1.51, "Ru1–C9": 2.24, "Ru1–C11": 2.23, "C9–C11": 1.43, "Ru1–C13": 2.26, "C11–C13": 1.43, "Ru1–C15": 2.32, "C13–C15": 1.43, "Ru1–C17": 2.29, "C9–C17": 1.43, "C15–C17": 1.42, "Ru1–C19": 2.11, "C19–O20": 1.28, "Ru1–C21": 2.16, "C21–O22": 1.21}, "bader_charge_e": -1.07, "bader_charges_e": {"Ru1": 0.65, "C2": -0.25, "C5": 0.03, "C9": -0.1, "C11": -0.09, "C13": -0.08, "C15": -0.11, "C17": -0.08, "C19": 0.28, "O20": -1.07, "C21": 0.64, "O22": -1.16}, "work_function_eV": {"the_layer_alone": 3.97, "with_it": 3.71}, "wavenumbers_cm-1": "777i 50 63 76 81 115 132 143 157 183 190 221 246 267 290 307 315 322 324 361 368 420 436 478 485 502 535 565 568 776 799 810 813 829 884 899 939 974 989 995 1023 1037 1047 1053 1107 1229 1240 1289 1337 1343 1347 1377 1403 1404 1409 1627 1643 2809 2929 2944 2974 3106 3139 3144 3152 3159", "to_the_nearest_spectators_Å": ["O22–H(l) 2.23", "H8–H(l) 2.23", "O20–H(l) 2.41"], "structure_Å": "Ru1 0.00 0.00 2.34; C2 0.56 -2.08 2.42; H3 0.35 -3.18 1.41; H4 -0.22 -2.53 3.05; C5 1.94 -2.45 2.94; H6 2.16 -1.90 3.88; H7 2.75 -2.20 2.23; H8 2.02 -3.53 3.15; C9 0.35 0.30 4.53; H10 1.12 -0.24 5.07; C11 -1.01 -0.12 4.32; H12 -1.46 -1.04 4.66; C13 -1.66 0.90 3.57; H14 -2.69 0.86 3.20; C15 -0.74 1.96 3.33; H16 -0.93 2.87 2.76; C17 0.50 1.58 3.91; H18 1.43 2.15 3.87; C19 -1.56 -1.04 1.37; O20 -2.49 -1.61 2.04; C21 2.06 0.41 1.84; O22 2.98 0.57 2.60; Ru(s) 1.39 0.45 0.04; Ru(s) 0.05 -1.93 0.27; Ru(s) -1.39 0.49 -0.02; Ru(s) -2.77 -1.96 -0.09; H(l) 4.56 -1.00 2.56; H(l) 2.79 -5.53 2.54; H(l) -3.50 -3.75 2.51"}}, "notes": ["In RPBE the reactant lies above the free molecule at this structure, so barriers and rates from that state mean little there."], "run_times": ["a search for a fragment's layers with the learned potential PET-MAD (180 atoms): 3,117 s on 16 vCPUs (AMD EPYC).", "anneals by molecular dynamics, and relaxations with a learned potential, and not DFT (130 atoms): 112 s on one shared H100.", "relaxations with a learned potential, and not DFT (130 atoms): 1 s on one shared H100.", "rev-vdW-DF2 relaxation of a slab in our DFT code, 4 runs (130 atoms): 353 to 556 s each on 16 vCPUs (AMD EPYC).", "rev-vdW-DF2 single point on a slab in our DFT code, with a search for lower electronic states, 3 runs (130 to 152 atoms): 96 to 2,481 s each on 16 vCPUs (AMD EPYC, Intel Xeon).", "a search for a fragment's poses with the learned potential PET-MAD (122 atoms): 853 s on 16 vCPUs (AMD EPYC).", "a search for a step's saddles with the learned potential PET-MAD, 2 runs (122 to 152 atoms): 902 to 2,022 s each on 16 vCPUs (AMD EPYC).", "a search for a fragment's poses among spectators with the learned potential PET-MAD (152 atoms): 1,882 s on 16 vCPUs (AMD EPYC).", "rev-vdW-DF2 search for a saddle and its ends in our DFT code, with the learned potential PET-MAD choosing the steps (152 atoms): 5,600 s on 16 vCPUs (Intel Xeon).", "r²SCAN+rVV10 single point on a slab in our DFT code, with a search for lower electronic states, 2 runs (130 to 152 atoms): 556 to 705 s each on 16 vCPUs (Intel Xeon).", "optB88-vdW single point on a slab in our DFT code, with a search for lower electronic states, 2 runs (130 to 152 atoms): 99 to 146 s each on 16 vCPUs (AMD EPYC).", "RPBE single point on a slab in our DFT code, with a search for lower electronic states, 2 runs (130 to 152 atoms): 92 to 194 s each on 16 vCPUs (AMD EPYC, Intel Xeon).", "rev-vdW-DF2 force constants of an adsorbate by finite differences in our DFT code, 4 runs (152 atoms): 1,300 to 5,487 s each on 16 vCPUs (AMD EPYC, Intel Xeon)."]}